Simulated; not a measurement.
{"material": "amorphous Si₀.₈Nd₀.₂O₁.₉ on GaN", "family": "amorphous insulators on GaN and silicon carbide", "design": {"channel": "GaN", "host": "Si", "guest": "Nd", "share": 0.2, "nitrogen": 0}, "what": "one cell of amorphous Si₀.₈Nd₀.₂O₁.₉", "formula": "Nd8O76Si32", "method": "Quenched from the melt with the learned potential PET-MAD, which also gave the vibrations, and relaxed with its cell in r²SCAN (our DFT code). The gap with vibrations is from one snapshot, so its difference from the gap at rest is noisy. A gap is at Γ. It passes over one filled level for every 20 anions, and up to as many empty ones that are spread over fewer than ten atoms. The optical permittivity is from r²SCAN in VASP.", "check_against_measurements": {"summary": "Barriers for holes were compared with 18 photoemission values from three groups, mostly of simple oxides on GaN. A change of insulator within one group's values was 0.63 eV off, against 1.03 eV for predicting no change, but among the metal oxides alone it was hardly better than predicting no change. Barriers for electrons failed the same check (1.6 eV off, no better than no change), and oxynitrides, the interface's own dipole and the other properties are unchecked.", "properties": {"barrier for holes": {"bar": "missed, with an error in a change of 0.63 eV, where 0.5 was allowed and predicting no change gives 1.03", "least_change_taken_as_resolved": "0.65 eV"}}, "failed": {"barrier for electrons": "an error in a change of 1.63 eV, against a bar of 0.50 and 1.60 for predicting no change"}}, "known_limit": "Against 12 measured cases on GaN and SiC, ten of this method's conduction edges were within about 0.8 eV, as often high as low. MgO's was about 3 eV too low, and that of an oxide of Al and Ti 1.5 eV too high. So a change in the barrier for electrons between insulators was no better than predicting none. Where our DFT code holds a lanthanide's 4f shell in the core, it uses pslibrary's PAW files with an added f projector. That projector was set by agreement with VASP, so a repeat in VASP isn't wholly independent.", "caveats": ["The learned potential treated Nd as La. DFT has Nd with its 4f shell in the core, so the edges leave out any 4f levels.", "By our own rule, a cell is partly crystallised if its cations' strongest Bragg peak is over half a perfect crystal's. Glassy ones have 0.15 to 0.4 of it, and some lie between.", "The hybrid's gaps of these glasses can miss those of real films by about 2 eV either way. Silica's is 9.9 eV against a measured 8.9 (Afanas'ev and Stesmans, 2000), and MgO's barriers on GaN are 2.3 eV for holes and 0.1 for electrons, against a measured 1.2 and 2.8 (Supardan and colleagues, 2019)."], "quench_ps": 14.1, "partly_crystallised": false, "density_g_cm3": 3.191, "optical_permittivity_zz": 2.461, "gap_ev": {"r2scan": 5.115, "hse06": 6.197, "dielectric_dependent_pbe0": 8.479, "dielectric_dependent_pbe0_with_vibrations": 8.052}, "cations": {"Nd": {"anions_around": 6.5, "median_bond_angstrom": 2.527}, "Si": {"anions_around": 4.0, "median_bond_angstrom": 1.626}}, "largest_force_left_ev_angstrom": 0.048, "structure_from_learned_potential": {"lattice_angstrom": [[12.112, 0.0, 0.0], [0.0, 12.112, 0.0], [0.0, 0.0, 12.112]], "sites_fractional": [["Nd", 0.7469, 0.7644, 0.9208], ["O", 0.4887, 0.0438, 0.064], ["O", 0.6865, 0.3402, 0.3842], ["O", 0.4821, 0.5128, 0.3839], ["O", 0.747, 0.6461, 0.6309], ["O", 0.3383, 0.1076, 0.9119], ["Si", 0.029, 0.7294, 0.0027], ["Nd", 0.2209, 0.3157, 0.1583], ["O", 0.2696, 0.5475, 0.7764], ["Si", 0.717, 0.1585, 0.1958], ["O", 0.3358, 0.6272, 0.5803], ["O", 0.9186, 0.013, 0.5045], ["Si", 0.4055, 0.1399, 0.0233], ["Si", 0.6046, 0.97, 0.0686], ["O", 0.72, 0.2733, 0.1256], ["O", 0.6511, 0.6141, 0.8755], ["O", 0.5467, 0.3086, 0.6383], ["Si", 0.004, 0.6711, 0.4766], ["O", 0.0098, 0.0851, 0.0432], ["O", 0.5768, 0.6791, 0.2618], ["Si", 0.579, 0.7447, 0.143], ["Nd", 0.1828, 0.3501, 0.8057], ["O", 0.0792, 0.9723, 0.2077], ["O", 0.3655, 0.4134, 0.2222], ["Nd", 0.8404, 0.2841, 0.7376], ["Si", 0.2375, 0.7121, 0.55], ["O", 0.1474, 0.6875, 0.9551], ["O", 0.2346, 0.1478, 0.3344], ["O", 0.4993, 0.7199, 0.4563], ["O", 0.2628, 0.2342, 0.5444], ["O", 0.4922, 0.0931, 0.6426], ["O", 0.2125, 0.7829, 0.6618], ["O", 0.487, 0.5213, 0.7117], ["O", 0.1175, 0.0808, 0.5016], ["Si", 0.4339, 0.9987, 0.5709], ["Si", 0.8035, 0.5434, 0.5626], ["O", 0.698, 0.7249, 0.0893], ["O", 0.3437, 0.4119, 0.6229], ["O", 0.1359, 0.3983, 0.6082], ["Si", 0.5914, 0.2485, 0.3815], ["Si", 0.0563, 0.631, 0.2329], ["O", 0.9317, 0.2248, 0.8892], ["Si", 0.593, 0.1823, 0.6195], ["O", 0.6376, 0.4019, 0.813], ["O", 0.2546, 0.7832, 0.4395], ["O", 0.1258, 0.1225, 0.8596], ["Si", 0.0142, 0.0751, 0.5903], ["Nd", 0.3455, 0.6406, 0.9607], ["O", 0.9782, 0.8, 0.5036], ["O", 0.3049, 0.4118, 0.9823], ["Nd", 0.9993, 0.1024, 0.3101], ["Si", 0.2379, 0.132, 0.4653], ["Si", 0.427, 0.371, 0.9519], ["Si", 0.7277, 0.7731, 0.6019], ["O", 0.9019, 0.3958, 0.1267], ["Si", 0.7606, 0.444, 0.3471], ["O", 0.4672, 0.2984, 0.3797], ["O", 0.2806, 0.41, 0.4188], ["Si", 0.0755, 0.9706, 0.0763], ["Si", 0.3986, 0.412, 0.3486], ["Si", 0.5714, 0.8188, 0.5041], ["O", 0.1685, 0.7015, 0.246], ["Si", 0.9751, 0.3954, 0.239], ["O", 0.8037, 0.4317, 0.6268], ["O", 0.5127, 0.4733, 0.9724], ["O", 0.3867, 0.9037, 0.6489], ["O", 0.3241, 0.1511, 0.1283], ["O", 0.7323, 0.4502, 0.0003], ["O", 0.3641, 0.6645, 0.2962], ["O", 0.069, 0.4954, 0.2282], ["O", 0.5685, 0.8821, 0.1675], ["O", 0.6022, 0.1675, 0.2732], ["O", 0.4276, 0.3437, 0.8187], ["O", 0.827, 0.85, 0.6497], ["O", 0.6417, 0.9168, 0.9563], ["O", 0.9815, 0.1869, 0.6435], ["Si", 0.7679, 0.3973, 0.1163], ["O", 0.2384, 0.9507, 0.7962], ["O", 0.9412, 0.7015, 0.9053], ["Si", 0.9308, 0.8984, 0.5787], ["Si", 0.2731, 0.7606, 0.3062], ["O", 0.0425, 0.4579, 0.8178], ["O", 0.9301, 0.5917, 0.5518], ["O", 0.474, 0.71, 0.0689], ["O", 0.8259, 0.1422, 0.2674], ["O", 0.0154, 0.8617, 0.0269], ["O", 0.6073, 0.1695, 0.4863], ["O", 0.7034, 0.8036, 0.4707], ["O", 0.1244, 0.6425, 0.5294], ["O", 0.7018, 0.1639, 0.6882], ["O", 0.7249, 0.4723, 0.2208], ["O", 0.4684, 0.2569, 0.0084], ["O", 0.339, 0.0438, 0.4857], ["O", 0.9968, 0.6691, 0.1207], ["Si", 0.224, 0.0373, 0.8947], ["Si", 0.0372, 0.1814, 0.9516], ["O", 0.0468, 0.2849, 0.2532], ["O", 0.602, 0.8082, 0.6382], ["O", 0.1175, 0.278, 0.9972], ["O", 0.0195, 0.9577, 0.6621], ["Si", 0.3046, 0.8494, 0.7404], ["O", 0.9876, 0.6534, 0.3465], ["Si", 0.3571, 0.5347, 0.6755], ["Si", 0.4843, 0.6415, 0.3481], ["Si", 0.2444, 0.3683, 0.5427], ["Nd", 0.3945, 0.0326, 0.2658], ["O", 0.8919, 0.4117, 0.343], ["O", 0.3101, 0.8752, 0.2541], ["O", 0.3599, 0.7682, 0.8253], ["O", 0.7489, 0.5402, 0.4387], ["Nd", 0.0684, 0.6199, 0.7694], ["O", 0.515, 0.9376, 0.4794], ["O", 0.1945, 0.9774, 0.0109], ["Si", 0.6371, 0.4923, 0.9165], ["Si", 0.5251, 0.393, 0.7374], ["O", 0.6967, 0.0548, 0.1156]]}, "structure_after_r2scan": {"lattice_angstrom": [[11.939, 0.08, -0.026], [0.08, 11.973, -0.137], [-0.026, -0.137, 11.901]], "sites_fractional": [["Nd", 0.7839, 0.74, 0.951], ["O", 0.4944, 0.0204, 0.9874], ["O", 0.7009, 0.3244, 0.3877], ["O", 0.4947, 0.5134, 0.3748], ["O", 0.7372, 0.6613, 0.6523], ["O", 0.3162, 0.1293, 0.9131], ["Si", 0.0513, 0.7149, 0.9907], ["Nd", 0.2343, 0.2913, 0.1745], ["O", 0.2536, 0.5346, 0.7815], ["Si", 0.7088, 0.1591, 0.1858], ["O", 0.3148, 0.6201, 0.5807], ["O", 0.9074, 0.0355, 0.4981], ["Si", 0.4182, 0.1295, 0.0084], ["Si", 0.6109, 0.9662, 0.0387], ["O", 0.7059, 0.2834, 0.1343], ["O", 0.6548, 0.6206, 0.8882], ["O", 0.5481, 0.3104, 0.6385], ["Si", 0.9886, 0.6925, 0.4585], ["O", 0.0037, 0.077, 0.0629], ["O", 0.567, 0.7096, 0.2756], ["Si", 0.5821, 0.7548, 0.1474], ["Nd", 0.2017, 0.323, 0.8429], ["O", 0.0697, 0.9439, 0.2109], ["O", 0.3884, 0.3909, 0.2133], ["Nd", 0.8638, 0.2905, 0.7549], ["Si", 0.2282, 0.7189, 0.5439], ["O", 0.1823, 0.692, 0.9885], ["O", 0.2423, 0.1423, 0.3179], ["O", 0.486, 0.7158, 0.47], ["O", 0.223, 0.2503, 0.5249], ["O", 0.5043, 0.0926, 0.651], ["O", 0.2034, 0.7919, 0.6568], ["O", 0.4728, 0.5206, 0.7142], ["O", 0.1132, 0.0781, 0.4818], ["Si", 0.4352, 0.0083, 0.571], ["Si", 0.8048, 0.5599, 0.5869], ["O", 0.7088, 0.7253, 0.1147], ["O", 0.3268, 0.4042, 0.6197], ["O", 0.1207, 0.4475, 0.5649], ["Si", 0.5989, 0.2392, 0.3869], ["Si", 0.0493, 0.6299, 0.2262], ["O", 0.9083, 0.2205, 0.9217], ["Si", 0.6044, 0.1837, 0.626], ["O", 0.6383, 0.4094, 0.8159], ["O", 0.2606, 0.7928, 0.4381], ["O", 0.1047, 0.1197, 0.869], ["Si", 0.0143, 0.087, 0.5799], ["Nd", 0.3592, 0.6479, 0.946], ["O", 0.9618, 0.8242, 0.4764], ["O", 0.308, 0.3873, 0.9975], ["Nd", 0.993, 0.0924, 0.2979], ["Si", 0.2319, 0.1387, 0.4515], ["Si", 0.4356, 0.3629, 0.9624], ["Si", 0.7193, 0.787, 0.6104], ["O", 0.9009, 0.3885, 0.1412], ["Si", 0.7654, 0.4388, 0.3657], ["O", 0.4768, 0.2983, 0.3939], ["O", 0.2873, 0.4152, 0.4023], ["Si", 0.0704, 0.9548, 0.0784], ["Si", 0.4127, 0.4087, 0.343], ["Si", 0.562, 0.8193, 0.5046], ["O", 0.1568, 0.706, 0.2511], ["Si", 0.9814, 0.3923, 0.2518], ["O", 0.8512, 0.4711, 0.673], ["O", 0.5129, 0.4733, 0.9815], ["O", 0.3763, 0.9158, 0.6419], ["O", 0.3591, 0.1329, 0.1296], ["O", 0.7355, 0.4596, 0.0133], ["O", 0.3556, 0.6548, 0.2967], ["O", 0.0719, 0.4937, 0.2334], ["O", 0.5675, 0.8977, 0.1521], ["O", 0.5991, 0.1566, 0.2743], ["O", 0.4272, 0.3434, 0.8236], ["O", 0.8219, 0.8679, 0.6449], ["O", 0.6795, 0.8949, 0.9492], ["O", 0.9948, 0.2006, 0.6426], ["Si", 0.766, 0.4024, 0.1309], ["O", 0.2342, 0.9559, 0.7988], ["O", 0.9779, 0.672, 0.8836], ["Si", 0.9208, 0.9162, 0.5679], ["Si", 0.2696, 0.7606, 0.3026], ["O", 0.0401, 0.395, 0.8038], ["O", 0.9176, 0.6249, 0.5488], ["O", 0.4827, 0.7111, 0.069], ["O", 0.8208, 0.1326, 0.2523], ["O", 0.0141, 0.85, 0.0093], ["O", 0.6173, 0.1589, 0.491], ["O", 0.6954, 0.7967, 0.4733], ["O", 0.1115, 0.6627, 0.5062], ["O", 0.717, 0.1789, 0.6944], ["O", 0.7272, 0.4787, 0.2413], ["O", 0.4878, 0.2451, 0.0015], ["O", 0.345, 0.0682, 0.4864], ["O", 0.9959, 0.6586, 0.1053], ["Si", 0.2119, 0.04, 0.9007], ["Si", 0.0223, 0.1779, 0.9722], ["O", 0.0531, 0.2788, 0.2658], ["O", 0.5921, 0.8286, 0.6411], ["O", 0.1135, 0.2685, 0.0181], ["O", 0.0176, 0.9695, 0.6501], ["Si", 0.2995, 0.8547, 0.7343], ["O", 0.9635, 0.6578, 0.3303], ["Si", 0.3397, 0.5282, 0.6765], ["Si", 0.479, 0.6452, 0.3507], ["Si", 0.2304, 0.3856, 0.5234], ["Nd", 0.4115, 0.0197, 0.2739], ["O", 0.9003, 0.4151, 0.3606], ["O", 0.3162, 0.8695, 0.2461], ["O", 0.3655, 0.7713, 0.8109], ["O", 0.7399, 0.5209, 0.4732], ["Nd", 0.0447, 0.551, 0.7166], ["O", 0.5074, 0.9399, 0.4696], ["O", 0.1917, 0.9775, 0.0175], ["Si", 0.6385, 0.4976, 0.9258], ["Si", 0.5232, 0.3953, 0.7409], ["O", 0.6812, 0.0711, 0.0872]]}, "run_times": ["r²SCAN and HSE06 on the channel's crystal in our DFT code (4 atoms): 11 s on 16 vCPUs (Intel Xeon).", "melt, quench and vibrations of the glass with PET-MAD, 6 runs (116 atoms): 2,160 to 2,812 s each on 4 vCPUs (AMD EPYC).", "r²SCAN relaxation of the glass in our DFT code, 6 runs (116 atoms): 204 to 504 s each on 16 vCPUs (AMD EPYC, Intel Xeon).", "levels of the glass in our DFT code, once with HSE06 and twice with dielectric-dependent PBE0, 6 runs (116 atoms): 212 to 333 s each on 16 vCPUs (AMD EPYC).", "melt and quench of the insulator on the channel with PET-MAD, 10 runs (293 atoms): 1,162 to 1,836 s each on 16 vCPUs (AMD EPYC).", "r²SCAN relaxation of the stack in our DFT code, 10 runs (383 atoms): 676 to 1,951 s each on 16 vCPUs (Intel Xeon)."]}